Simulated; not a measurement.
{"formula": "Sc3MgN", "space_group": "Cm", "property": "magnetic ground state among collinear orders", "method": {"name": "r²SCAN", "program": "dft", "known_error": "On metals with no moment on V to Ni or in an f shell in our tests, it told rightly whether a magnet has a net moment or is an antiferromagnet in 4 of 7, gave moments to 7 of 18 that have no magnetic order, and made weak magnets' moments several times too large. Its competing phases and elements may have used any of our builds. Put on one zero, their energies agreed within 0.13 meV per atom in nine of ten, but about one magnetic run in fifty ended in another state."}, "notes": ["The moments are spins alone, and a site's is that within a sphere whose radius is about 0.4 of its atom's shortest bond.", "A label such as Sc1 counts that element's sites, in the structure's order.", "r²SCAN can give a metal moments that are too large, or that the real one lacks, and can choose the wrong order."], "caution": "Some of these results are doubtful; see the notes after them.", "values": {"magnetic_order": "antiferromagnetic", "kind_of_order_is_decided_in_this_method": false, "net_moment_μB_per_formula_unit": 0.0, "site_moments_μB": {"Sc1": [0.11, -0.11], "Sc2": [0.03, -0.03], "Sc3": [0.45, -0.45], "Sc5": [0.16, -0.16], "Sc6": [0.4, -0.4], "Mg1": [0.06, -0.06]}, "list_of_orders": [{"order": "the ground state's order (spins opposed in none of the Sc5–Sc6 pairs at 3.33 Å, none at 4.64 Å, all at 4.67 Å, none of the Sc3–Sc6 pairs at 5.57 Å and all at 5.58 Å)", "energy_meV_per_magnetic_atom": -3.5}, {"order": "another order (0.4 μB on only half of the Sc)", "energy_meV_per_magnetic_atom": -1.0}, {"order": "parallel spins (0.4 μB on only half of the Sc)", "energy_meV_per_magnetic_atom": 0}]}, "structure": {"cell": {"a": 21.26, "b": 3.223, "c": 5.604, "beta": 95.06}, "sites": [["Sc", "2a", 0, 0, 0], ["Sc", "2a", 0.1139, 0, 0.7033], ["Sc", "2a", 0.3678, 0, 0.7912], ["Sc", "2a", 0.4979, 0, 0.5009], ["Sc", "2a", 0.6141, 0, 0.2087], ["Sc", "2a", 0.7456, 0, 0.5842], ["Mg", "2a", 0.2428, 0, 0.0744], ["Mg", "2a", 0.8682, 0, 0.2888], ["N", "2a", 0.0543, 0, 0.3548], ["N", "2a", 0.5562, 0, 0.8519]], "relaxed_in": "r²SCAN", "starting_structure": "a calculated one from the Alexandria database"}, "ground_state": {"method": "r²SCAN", "program": "dft", "energy_above_hull_meV_per_atom": 74}, "notes_on_the_results": {"notes": ["By their coarse meshes of k-points, the list's energies can be several meV off.", "The crystal lies 74 meV per atom above another structure of this formula, one from Alexandria in space group Pm-3m.", "The magnetic order is undecided, since the lowest states are too close to rank with confidence. One of them has a net moment of 1.2 μB per formula unit, and the values are for another. Spins are parallel out to 5.56 Å, and opposed in all of the Sc3–Sc6 pairs at 5.58 Å and in all of the Sc3–Sc3 pairs at 5.60 Å. That leaves out the Sc atoms with smaller moments.", "This is the lowest state found from 14 collinear starts. The list's distances and energies, per magnetic atom, are from rougher runs with fewer k-points, on the structure relaxed from parallel spins. With the two compared states relaxed and with the full k-points, this state lies 3.9 meV per magnetic atom below parallel spins. The list leaves out further states, from +2.0 up. The atoms that count as magnetic here are 1/3 of the Sc."]}}